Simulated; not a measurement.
{"formula": "MgZrAgSn", "space_group": "Pmmm", "property": "orbital make-up of the electronic states", "method": {"name": "r²SCAN, with Löwdin's projections of the states", "program": "our DFT code", "known_error": "In our tests on 61 crystals, our DFT code and VASP agreed within 0.05 eV on a centre and 1 point on a share nine times in ten, but another choice of orbitals often changes a share by 10 to 60% of itself, and typically moves a centre by 0.1 eV, or by 0.3 for an early metal's d and 0.7 for a metal's p."}, "notes": ["Our DFT code projects the states on free atoms' orbitals, made orthogonal by Löwdin's method, and our own script averages over energy, so counts and shares are approximate.", "A shell's centre is the mean energy of the middle 80% of its filled states, over all its element's atoms, and its marks are the means around their 10% and 90% points. Its count includes its share of the bonds, so a formally empty shell has one too.", "Energies are from the Fermi level, and states are counted down to −12 eV, or −17 for Zr 4d, Sn 5s and Sn 5p. A shell may have gaps between its marks, so its centre is a mean and needn't be a level. Weight in a distant band can pull a mark far out, and the centre too.", "Densities of states are of both spins, and are converged to about 5%, except beside narrow peaks and in dips. Those at the Fermi level are averaged over about 0.1 eV, so beside a steep edge they take in its tail.", "The rest of the states lies in shells that aren't named, such as most elements' outer s, or in no orbital, as between the atoms. Most metals' empty p shells aren't projected on, so their neighbours' counts and shares take in part of that weight.", "These states are calculated without spin–orbit coupling, which would split Sn 5p."], "structure": {"cell": {"a": 4.152, "b": 4.238, "c": 4.649}, "sites": [["Mg", "1a", 0, 0, 0], ["Zr", "1g", 0, 0.5, 0.5], ["Ag", "1f", 0.5, 0.5, 0], ["Sn", "1d", 0.5, 0, 0.5]], "relaxed_in": "r²SCAN", "starting_structure": "a calculated one from the Alexandria database"}, "values": {"filled_shells": {"Zr 4d": {"electrons_per_atom": 3.5, "centre_eV": -1.94, "lower_mark_eV": -5.5, "upper_mark_eV": -0.4}, "Ag 4d": {"electrons_per_atom": 9.8, "centre_eV": -5.21, "lower_mark_eV": -5.6, "upper_mark_eV": -4.2}, "Sn 5s": {"electrons_per_atom": 1.5, "centre_eV": -8.03, "lower_mark_eV": -9.2, "upper_mark_eV": -3.8}, "Sn 5p": {"electrons_per_atom": 3.3, "centre_eV": -3.14, "lower_mark_eV": -5.6, "upper_mark_eV": -1.2}}, "states_at_the_fermi_level_per_eV_per_atom": 0.37, "mean_states_per_eV_per_atom_in_ranges_from_the_fermi_level": {"−1.5 to 0 eV": 0.45, "−0.3 to 0 eV": 0.35, "0 to 0.3 eV": 0.42, "0 to 1.5 eV": 0.49}, "shares_at_the_fermi_level_percent": {"Zr 4d": 71, "Sn 5p": 9, "Ag 4d": 3, "the rest": 17}, "states_at_the_fermi_level_per_eV_per_atom_of_its_element": {"Zr 4d": 1.06, "Ag 4d": 0.042, "Sn 5s": 0.003, "Sn 5p": 0.13}}, "ground_state": {"method": "r²SCAN", "program": "our DFT code", "energy_above_hull_meV_per_atom": 88, "magnetic_order": "none"}, "notes_on_the_results": {"notes": ["Within 1.5 eV of the Fermi level the density of states, per eV and atom and averaged over about 0.1 eV, is highest (0.72) at +1.30 eV. Within 1.5 eV of the Fermi level it is lowest (0.34) at −0.15 eV."]}, "run_times": {"this_property": ["Our DFT code, r²SCAN single point with density of states (4 atoms, 648 k-points, 3,584-point k-mesh for the density of states): 27 s on 4 vCPUs (AMD EPYC)."]}}